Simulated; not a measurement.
{"material": "amorphous Ta₅₅Nb₄₅ oxide", "nominal_atomic_percent": {"Nb": 12.86, "O": 71.43, "Ta": 15.71}, "how_its_cells_were_made": "The learned potential PET-MAD-S 1.6 cooled 6 melts of about 98 atoms (starting temperature 3900 to 4400 K) at 86 to 97 K/ps, with its pressure corrected to DFT's, to 45% of their starting temperature, and then to 300 K in a few ps. VASP, in r²SCAN+rVV10 without spin, then relaxed each glass's atoms and volume at 0 K. Springs kept the hot anions from pairing. So fast a quench leaves more disorder than a real glass has, and the composition may really crystallise or unmix.", "cell": "Number 2 of 6. One cell's values scatter about the glass's.", "atoms_in_the_cell": {"Nb": 12, "O": 70, "Ta": 16}, "structure": {"method": "A learned potential's quench, last relaxed in r²SCAN+rVV10 by our DFT code.", "cubic_cell_side_angstrom": 11.393, "positions_angstrom": {"Nb": [[7.29, 2.45, 2.66], [1.56, 9.12, 4.82], [9.54, 8.17, 10.81], [1.87, 2.91, 8.12], [7.7, 9.16, 7.37], [0.66, 3.59, 4.48], [4.97, 4.72, 11.0], [7.61, 5.75, 1.23], [10.72, 1.21, 2.21], [3.06, 5.79, 3.97], [2.48, 10.9, 1.6], [9.85, 5.95, 3.97]], "O": [[9.53, 1.6, 6.78], [10.39, 11.16, 3.44], [4.95, 2.71, 10.73], [4.68, 0.17, 5.86], [7.96, 5.6, 4.56], [6.78, 9.81, 0.56], [10.52, 5.2, 8.03], [0.96, 7.27, 7.89], [2.1, 2.4, 9.91], [2.99, 1.51, 0.85], [3.33, 0.33, 3.19], [4.24, 10.9, 0.38], [11.2, 9.29, 5.32], [2.32, 6.85, 10.77], [6.33, 8.16, 4.27], [8.27, 6.84, 11.14], [4.42, 2.54, 5.05], [2.89, 5.53, 5.93], [9.17, 2.34, 2.67], [3.24, 4.23, 0.59], [10.82, 7.05, 9.86], [8.46, 3.5, 7.94], [7.08, 1.31, 1.04], [8.54, 9.65, 5.62], [5.85, 9.34, 6.59], [6.18, 0.32, 10.4], [9.33, 8.41, 8.17], [2.68, 6.52, 2.23], [2.39, 4.02, 3.74], [4.87, 5.93, 4.09], [3.87, 7.61, 7.65], [2.33, 9.19, 0.78], [10.37, 8.43, 0.88], [5.19, 1.96, 2.3], [0.3, 1.93, 3.88], [9.56, 0.51, 0.86], [0.15, 5.27, 3.57], [4.63, 5.43, 9.36], [9.21, 5.46, 2.14], [6.84, 4.58, 11.22], [4.6, 8.62, 2.07], [0.38, 2.66, 1.39], [4.28, 10.34, 8.87], [2.08, 4.93, 8.5], [2.06, 7.39, 4.59], [8.99, 9.99, 10.4], [7.45, 7.35, 6.63], [7.79, 11.06, 7.66], [5.52, 5.56, 6.6], [4.94, 6.18, 0.75], [1.07, 3.39, 6.28], [6.73, 9.04, 9.12], [5.82, 10.73, 3.34], [6.88, 4.22, 2.42], [0.75, 4.54, 10.83], [6.2, 1.93, 7.56], [0.79, 0.1, 1.35], [2.73, 1.36, 7.44], [9.89, 7.76, 3.52], [6.81, 1.7, 4.26], [10.17, 4.05, 5.27], [10.3, 6.7, 5.77], [3.83, 3.57, 7.56], [8.24, 9.71, 2.79], [2.68, 9.85, 6.17], [7.02, 7.26, 2.05], [1.76, 9.85, 3.2], [8.54, 1.29, 9.76], [11.39, 2.7, 8.4], [4.56, 8.27, 10.76]], "Ta": [[6.42, 9.08, 2.57], [1.07, 6.01, 9.77], [10.58, 7.02, 7.56], [8.03, 1.52, 7.95], [5.06, 1.28, 0.47], [9.58, 9.58, 4.1], [10.14, 3.44, 7.14], [8.11, 0.07, 11.15], [1.87, 3.05, 0.28], [3.9, 5.64, 7.49], [5.51, 9.76, 10.37], [6.52, 6.53, 5.21], [4.91, 0.84, 4.02], [3.46, 7.63, 0.9], [4.48, 1.9, 6.77], [4.17, 9.43, 7.26]]}}, "density": {"method": "The volume that VASP's r²SCAN+rVV10 gave after the learned potential's quench.", "known_error": "It was 4% from the measured density (root mean square) in 45 oxide glasses and dense films.", "g_per_cm3": 5.76}, "thermal_conductivity": {"method": "Calculated by the harmonic theory of Allen and Feldman, in r²SCAN+rVV10 without spin, by our plane-wave PAW DFT code. That relaxed the cell's atoms again at its volume, to 0.003 eV/Å, and found its force constants by perturbation theory, at 500 eV and Γ. They were interpolated to 4×4×4 wavevectors, with the long-ranged forces of the Born charges. A mode's diffusivity sums its couplings to the others by the heat flux, and we gave that sum's delta function a Gaussian's standard deviation of 1.1 meV, which is four spacings of the lower half of the modes. The modes have Bose–Einstein statistics, and the structure is frozen at every temperature. Anharmonicity, the long free paths of sound waves, any electrons' heat and a film's interfaces are left out.", "known_error": "It usually reads low, and it failed its check on films. For about 55 bulk oxide glasses at room temperature, it gave a median 0.8 of the measured value, and 0.65 to 1.1 for eight in ten. About a quarter of those were measured as diffusivities, which we multiplied by our own heat capacities. For 19 oxide and nitride films the median was 0.8 too, but that range was 0.5 to 1.6, and it predicted the changes between one laboratory's films no better than assuming none. In–Zn and In–Ga–Zn oxides read 0.45 to 0.75, and no oxide of Hf or Zr could be checked. Other temperatures are nearly unchecked, and the cold values can be much lower still, as Si₃N₄'s was at 100 K.", "cautions": ["Some of these results are doubtful; see the notes after them."], "at_300_k_w_per_m_k": 0.638, "along_x_y_and_z_at_300_k_w_per_m_k": [0.636, 0.645, 0.634], "by_temperature_w_per_m_k": {"100 K": 0.346, "150 K": 0.461, "200 K": 0.54, "250 K": 0.596, "300 K": 0.638, "400 K": 0.693, "500 K": 0.726, "600 K": 0.746}, "notes_on_the_results": {"cautions": ["In this cell, some interpolated modes away from Γ are imaginary, and are left out."]}}, "dielectric_response": {"method": "Perturbation theory in r²SCAN+rVV10 by our DFT code, on a shifted 2×2×2 mesh, with the ions' part from the harmonic modes at Γ. One soft mode can dominate that part in a cell.", "known_error": "These weren't themselves checked against measurements. In 356 oxide cells both constants were a median 2% above those of a method in VASP, whose static constant erred by about 25% against measured oxides. That one was 1.6 to 1.8 times too high for five of nine films with much La or Zr, and only 0.4 to 0.6 of the four highest measured constants, those of Nb₂O₅, SrTa₂O₆, LaLuO₃ and a bismuth borate.", "electronic_dielectric_constant": 4.2, "static_dielectric_constant": 26.0, "mean_born_charges_e": {"Nb": 6.29, "O": -2.51, "Ta": 6.25}}, "run_times": ["r²SCAN+rVV10 relaxation, perturbation theory with a field and Allen–Feldman sums in our DFT code (98 atoms): 690 s on 16 vCPUs (AMD EPYC)."]}